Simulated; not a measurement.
{"material": "amorphous Zr₃₇Hf₂₇Ti₁₉La₁₇ oxide", "nominal_atomic_percent": {"Hf": 9.26, "La": 5.83, "O": 65.69, "Ti": 6.52, "Zr": 12.69}, "how_its_cells_were_made": "The learned potential PET-MAD-S 1.6 cooled 6 melts of about 102 atoms (starting temperature 4300 to 4500 K) at 94 to 99 K/ps, with its pressure corrected to DFT's, to 45% of their starting temperature, and then to 300 K in a few ps. VASP, in r²SCAN+rVV10 without spin, then relaxed each glass's atoms and volume at 0 K. Springs kept the hot anions from pairing. So fast a quench leaves more disorder than a real glass has, and the composition may really crystallise or unmix.", "cell": "Number 6 of 6. One cell's values scatter about the glass's.", "atoms_in_the_cell": {"Hf": 9, "La": 6, "O": 65, "Ti": 7, "Zr": 12}, "structure": {"method": "A learned potential's quench, last relaxed in r²SCAN+rVV10 by our DFT code.", "cubic_cell_side_angstrom": 10.775, "positions_angstrom": {"Hf": [[6.55, 6.74, 6.1], [3.85, 6.28, 4.77], [1.13, 8.31, 8.0], [6.85, 0.15, 5.28], [5.54, 4.14, 2.6], [0.82, 3.48, 1.98], [10.55, 6.12, 10.77], [6.58, 3.43, 5.38], [3.68, 9.07, 0.3]], "La": [[4.2, 0.88, 2.48], [9.23, 5.25, 7.85], [2.89, 3.0, 5.08], [8.7, 9.3, 8.44], [3.87, 2.98, 10.48], [8.34, 2.89, 0.95]], "O": [[9.98, 2.4, 3.04], [5.43, 10.03, 6.74], [4.42, 7.11, 0.13], [3.12, 8.53, 7.04], [7.89, 9.77, 3.62], [10.63, 9.8, 4.34], [4.68, 7.06, 2.87], [5.75, 5.36, 4.67], [8.6, 5.81, 10.21], [5.95, 6.27, 8.97], [2.06, 6.47, 8.03], [8.19, 1.53, 4.59], [8.75, 3.01, 9.46], [10.47, 7.47, 9.14], [10.71, 2.17, 0.69], [8.52, 3.11, 6.6], [2.09, 1.04, 3.76], [2.4, 8.12, 1.57], [4.07, 1.01, 8.8], [0.29, 1.52, 5.62], [3.66, 4.77, 3.37], [4.65, 6.35, 6.87], [9.81, 4.88, 1.69], [5.23, 10.33, 4.19], [1.47, 5.27, 0.99], [3.62, 4.82, 8.88], [2.29, 2.89, 7.39], [2.39, 5.28, 5.8], [2.45, 8.32, 9.63], [5.95, 3.3, 9.03], [0.25, 4.36, 6.56], [2.81, 0.35, 6.28], [8.27, 7.32, 7.02], [7.63, 7.26, 4.47], [9.53, 5.14, 4.75], [7.66, 8.45, 10.34], [1.95, 6.7, 3.73], [0.91, 3.97, 3.99], [6.37, 1.68, 6.51], [7.57, 3.98, 3.6], [8.38, 0.46, 1.53], [0.05, 10.19, 1.89], [0.19, 7.03, 6.21], [8.08, 9.76, 6.2], [1.81, 1.97, 9.72], [2.45, 9.26, 4.43], [2.71, 0.02, 0.68], [9.83, 10.2, 10.25], [7.53, 7.65, 1.92], [4.92, 9.09, 9.32], [6.95, 4.91, 6.9], [4.76, 3.69, 6.46], [2.62, 2.73, 1.75], [7.03, 5.2, 1.55], [4.51, 4.79, 0.96], [5.71, 2.48, 1.41], [5.2, 2.61, 4.05], [0.45, 4.82, 9.2], [10.2, 7.26, 3.72], [5.1, 8.01, 5.11], [1.29, 10.49, 8.72], [10.53, 9.35, 6.92], [7.07, 0.39, 8.91], [5.18, 9.57, 1.62], [10.34, 7.74, 1.21]], "Ti": [[5.21, 4.63, 7.92], [1.66, 4.66, 7.8], [1.35, 0.12, 5.05], [2.29, 1.16, 8.17], [5.37, 10.58, 8.43], [0.65, 5.78, 4.93], [3.81, 9.48, 5.7]], "Zr": [[0.89, 8.45, 2.88], [9.39, 0.45, 3.24], [3.9, 7.09, 8.74], [6.8, 6.63, 0.01], [8.88, 9.24, 1.0], [8.49, 5.85, 3.03], [7.47, 2.27, 8.23], [3.22, 6.15, 1.71], [6.06, 8.54, 3.17], [9.88, 3.07, 5.03], [0.77, 0.47, 10.77], [9.43, 8.33, 5.41]]}}, "density": {"method": "The volume that VASP's r²SCAN+rVV10 gave after the learned potential's quench.", "known_error": "It was 4% from the measured density (root mean square) in 45 oxide glasses and dense films.", "g_per_cm3": 6.52}, "thermal_conductivity": {"method": "Calculated by the harmonic theory of Allen and Feldman, in r²SCAN+rVV10 without spin, by our plane-wave PAW DFT code. That relaxed the cell's atoms again at its volume, to 0.003 eV/Å, and found its force constants by perturbation theory, at 500 eV and Γ. They were interpolated to 4×4×4 wavevectors, with the long-ranged forces of the Born charges. A mode's diffusivity sums its couplings to the others by the heat flux, and we gave that sum's delta function a Gaussian's standard deviation of 1.1 meV, which is four spacings of the lower half of the modes. The modes have Bose–Einstein statistics, and the structure is frozen at every temperature. Anharmonicity, the long free paths of sound waves, any electrons' heat and a film's interfaces are left out.", "known_error": "It usually reads low, and it failed its check on films. For about 55 bulk oxide glasses at room temperature, it gave a median 0.8 of the measured value, and 0.65 to 1.1 for eight in ten. About a quarter of those were measured as diffusivities, which we multiplied by our own heat capacities. For 19 oxide and nitride films the median was 0.8 too, but that range was 0.5 to 1.6, and it predicted the changes between one laboratory's films no better than assuming none. In–Zn and In–Ga–Zn oxides read 0.45 to 0.75, and no oxide of Hf or Zr could be checked. Other temperatures are nearly unchecked, and the cold values can be much lower still, as Si₃N₄'s was at 100 K.", "at_300_k_w_per_m_k": 0.902, "along_x_y_and_z_at_300_k_w_per_m_k": [0.892, 0.901, 0.915], "by_temperature_w_per_m_k": {"100 K": 0.437, "150 K": 0.617, "200 K": 0.747, "250 K": 0.839, "300 K": 0.902, "400 K": 0.981, "500 K": 1.02, "600 K": 1.05}}, "dielectric_response": {"method": "Perturbation theory in r²SCAN+rVV10 by our DFT code, on a shifted 2×2×2 mesh, with the ions' part from the harmonic modes at Γ. One soft mode can dominate that part in a cell.", "known_error": "These weren't themselves checked against measurements. In 356 oxide cells both constants were a median 2% above those of a method in VASP, whose static constant erred by about 25% against measured oxides. That one was 1.6 to 1.8 times too high for five of nine films with much La or Zr, and only 0.4 to 0.6 of the four highest measured constants, those of Nb₂O₅, SrTa₂O₆, LaLuO₃ and a bismuth borate.", "electronic_dielectric_constant": 4.74, "static_dielectric_constant": 22.9, "mean_born_charges_e": {"Hf": 5.05, "La": 4.36, "O": -2.57, "Ti": 4.72, "Zr": 5.21}}, "run_times": ["r²SCAN+rVV10 relaxation, perturbation theory with a field and Allen–Feldman sums in our DFT code (99 atoms): 750 s on 16 vCPUs (AMD EPYC)."]}